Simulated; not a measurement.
{"material": "amorphous SiO₂/largely crystalline HfO₂ with an oxide layer of 50% Ba and 50% Li", "family": "dipole layers between amorphous silica and largely crystalline hafnia", "design": {"dopant": "Li", "codopant": "Ba", "share": 50}, "added_cations_1e14_per_cm2": {"Ba": 3.63, "Li": 3.63}, "method": "Learned potentials made this structure. NEP89 quenched the two films, and PET-MAD relaxed them, and then, with every mass set to 25 u, melted the middle of the stack at 5000 K, held it at 3200 K for 4.5 ps, cooled it to 1400 K in 9 ps and then to 100 K, and relaxed it. r²SCAN at 500 eV (PAW, Γ point, dipole correction) then relaxed it for up to 12 steps, towards 0.12 eV/Å. Atoms tagged 0 stayed where the potentials put them, and those tagged 2 moved as one body. The undoped stacks' and crystalline oxides' values were calculated beforehand in the DFT code, with the same PAW files. A threshold shift is the vacuum step of a blank, which is the same stack with a layer of HfO₂, less this stack's.", "check_against_measurements": "This method missed its check: for six elements, differences between mean shifts were 0.32 V off, where 0.25 was allowed and predicting no change gives 0.44. That supports a large change's direction, and not its size. The other quantities are unchecked. No measured shift was compared for Ba. No measured shift was compared for Li.", "limits": "There is no silicon channel, gate metal or fixed charge, and the layer was put at the interface by hand. The potentials have no explicit long-range electrostatics. PET-MAD's energies favour large dipoles more than r²SCAN's do, so it probably exaggerates differences between layers. The slab's free faces can set its gap. The melt's height is fixed by an assumed volume for each oxide, which the added thickness mostly repeats.", "note": "This is one small glass. Its step scatters from glass to glass by 0.6 to 1.2 V, depending on the layer, so only the mean of many is a prediction. A state's shares are as the DFT code divides it among the atoms, and another division would give other shares.", "zero_of_the_shifts": "The blank only adds HfO₂ to HfO₂, which should shift nothing, yet its vacuum step lies 0.26 ± 0.05 V from that of the stack with no layer, for an unknown cause. So the zero of these shifts is unsure by about that much, and those from the blank were mostly more negative than the measured ones.", "threshold_shift_of_all_cells_V": {"mean": -1.158, "standard_error": 0.077, "cells": 126, "mean_from_the_stack_with_no_layer": -0.893}, "r2SCAN": {"vacuum_step_hafnia_less_silica_eV": -1.214, "slab_gap_eV": 3.95, "highest_filled_state_shares": {"O": 0.95, "Si": 0.04, "Hf": 0.0, "Li": 0.0, "Ba": 0.01}, "lowest_empty_state_shares": {"O": 0.4, "Si": 0.0, "Hf": 0.6, "Li": 0.0, "Ba": 0.0}, "threshold_shift_V": -0.408, "largest_force_left_eV_per_angstrom": 0.107, "dopants": {"Ba": {"effective_coordination_number": 5.95, "oxygen_bond_angstrom": 2.787, "share_of_its_oxygens_on_Si": 0.78, "share_of_its_oxygens_on_Hf": 0.52}, "Li": {"effective_coordination_number": 3.34, "oxygen_bond_angstrom": 1.924, "share_of_its_oxygens_on_Si": 0.5, "share_of_its_oxygens_on_Hf": 0.64}}, "Si_O_Si_bridges": 41, "oxygens_on_one_Si": 15, "O_O_bonds": 0}, "structure_from_the_learned_potentials": {"cell_angstrom": [10.5, 10.5, 28.0], "elements": "O Si O Si O O O Si Si Si Si O O O O O O O Si O O O O O O O O Si Si O O O Si Si Si Si O O O O O Si O Si Si O O Si O O O Si Si Si O O Si O O O O O O O O O O Si Si O O Si O O O O Hf O Hf O Hf O O O O O O O Hf O O O O Hf O Hf Hf Hf Hf Hf O O O O O O O O Hf Hf O O O O O O O O Hf Hf O O Hf O Hf O O Hf O Hf O Hf O O Hf O Hf O Hf Hf O Hf O O Li O Ba O Ba Li Li O Ba O Ba O O Li", "tags": "11100011011101111000110011011101001011001111000111100000000100000100000112211211111112122112122122112222121111211122211212222222211211212212112211111111111111", "positions_angstrom": [[6.351, 8.233, 12.162], [2.168, 1.072, 15.063], [6.438, 2.588, 9.673], [8.991, 2.382, 6.135], [5.299, 9.043, 7.034], [9.316, 6.219, 5.049], [6.567, 5.737, 13.449], [0.306, 7.047, 12.405], [4.609, 7.704, 7.617], [9.559, 1.629, 11.068], [7.431, 1.938, 13.476], [3.078, 1.651, 10.511], [9.418, 9.768, 7.397], [1.21, 8.365, 11.767], [6.949, 5.701, 9.516], [10.319, 3.1, 10.865], [4.338, 5.087, 9.319], [3.86, 3.095, 7.923], [1.38, 1.75, 6.494], [6.755, 5.609, 5.042], [1.93, 9.941, 9.788], [4.885, 7.598, 9.225], [10.026, 8.776, 5.048], [5.055, 3.831, 5.783], [5.142, 6.036, 11.385], [7.449, 1.238, 14.956], [8.08, 2.36, 7.489], [6.446, 4.578, 14.654], [0.369, 4.583, 10.294], [0.644, 5.586, 11.565], [10.437, 7.407, 7.247], [8.709, 1.635, 12.487], [5.292, 5.45, 5.715], [2.692, 6.386, 6.066], [2.634, 0.84, 9.232], [8.342, 5.941, 8.675], [5.973, 1.368, 12.992], [9.651, 5.308, 9.438], [0.071, 2.704, 6.408], [8.96, 0.892, 5.431], [1.802, 4.358, 9.474], [0.686, 9.483, 10.688], [8.672, 1.216, 9.792], [5.696, 6.884, 12.684], [9.948, 10.167, 5.899], [8.339, 5.241, 7.234], [8.464, 3.611, 5.216], [7.391, 1.673, 8.824], [0.746, 6.75, 13.93], [3.363, 1.23, 13.943], [3.09, 1.352, 16.473], [4.161, 2.634, 6.401], [5.199, 0.071, 7.549], [8.218, 5.172, 5.615], [0.951, 0.298, 5.896], [2.693, 2.35, 5.729], [10.4, 7.28, 5.616], [2.547, 5.174, 7.159], [3.906, 0.121, 8.528], [10.138, 8.718, 9.716], [8.208, 7.57, 8.516], [5.4, 6.366, 7.082], [3.919, 6.022, 5.032], [6.625, 0.3, 8.257], [1.715, 1.569, 8.058], [0.057, 0.346, 11.33], [4.995, 1.237, 6.423], [9.597, 8.398, 8.247], [3.162, 4.442, 8.487], [3.12, 7.67, 6.96], [1.366, 6.71, 5.215], [5.432, 6.166, 9.814], [5.218, 4.37, 17.469], [1.912, 9.704, 22.964], [1.913, 6.206, 22.968], [0.146, 4.508, 17.101], [3.91, 4.521, 18.893], [1.911, 2.703, 22.964], [9.679, 0.834, 18.816], [0.078, 6.168, 19.188], [4.31, 0.896, 18.654], [2.644, 4.515, 17.162], [3.043, 2.582, 18.816], [5.435, 6.222, 19.289], [7.415, 4.495, 16.023], [4.317, 4.456, 20.954], [2.882, 6.421, 18.879], [9.567, 4.462, 20.953], [3.063, 7.955, 22.54], [8.646, 9.85, 18.008], [0.313, 9.672, 19.39], [9.571, 7.954, 20.955], [0.368, 7.968, 17.186], [3.06, 0.954, 22.537], [6.838, 0.957, 21.151], [1.481, 6.25, 17.462], [0.477, 9.704, 21.434], [5.728, 6.206, 21.439], [4.256, 8.153, 18.897], [9.539, 8.117, 18.687], [9.564, 0.96, 20.952], [1.592, 4.456, 21.15], [9.604, 9.708, 22.902], [9.602, 2.708, 22.904], [8.195, 7.15, 17.614], [9.605, 6.206, 22.91], [4.344, 7.319, 13.499], [4.939, 9.706, 14.982], [4.477, 7.783, 15.452], [9.517, 4.342, 18.808], [6.842, 4.457, 21.148], [1.407, 10.152, 14.977], [0.339, 2.791, 19.261], [3.14, 9.723, 18.374], [4.314, 0.955, 20.954], [7.164, 6.205, 22.967], [4.354, 9.707, 22.912], [1.221, 2.434, 15.219], [6.725, 2.985, 17.619], [8.309, 0.956, 22.536], [5.465, 9.768, 19.369], [4.354, 6.203, 22.908], [8.314, 7.955, 22.538], [1.597, 7.955, 21.148], [3.06, 4.453, 22.538], [7.161, 2.708, 22.965], [6.844, 7.954, 21.15], [5.724, 2.707, 21.438], [7.163, 9.704, 22.965], [1.554, 2.698, 17.343], [5.625, 1.332, 17.077], [5.725, 9.705, 21.439], [8.541, 2.41, 18.178], [0.46, 0.967, 17.345], [0.474, 2.706, 21.435], [7.606, 4.699, 18.586], [8.312, 4.456, 22.538], [1.588, 0.955, 21.148], [5.139, 1.186, 15.037], [0.476, 6.207, 21.438], [5.626, 2.629, 19.32], [6.543, 6.11, 17.459], [4.319, 7.961, 20.957], [4.351, 2.705, 22.906], [4.12, 4.52, 15.912], [5.231, 3.453, 14.795], [4.108, 9.781, 12.133], [2.716, 7.273, 16.151], [10.04, 4.414, 14.368], [7.997, 8.23, 11.444], [1.436, 9.75, 17.634], [5.518, 6.005, 15.593], [9.27, 9.882, 15.423], [5.386, 7.887, 17.281], [4.831, 3.173, 11.428], [9.29, 7.443, 12.288], [7.512, 3.557, 13.652], [1.446, 8.157, 14.989]]}, "structure_after_r2SCAN": {"cell_angstrom": [10.5, 10.5, 28.0], "elements": "O Si O Si O O O Si Si Si Si O O O O O O O Si O O O O O O O O Si Si O O O Si Si Si Si O O O O O Si O Si Si O O Si O O O Si Si Si O O Si O O O O O O O O O O Si Si O O Si O O O O Hf O Hf O Hf O O O O O O O Hf O O O O Hf O Hf Hf Hf Hf Hf O O O O O O O O Hf Hf O O O O O O O O Hf Hf O O Hf O Hf O O Hf O Hf O Hf O O Hf O Hf O Hf Hf O Hf O O Li O Ba O Ba Li Li O Ba O Ba O O Li", "tags": "11100011011101111000110011011101001011001111000111100000000100000100000112211211111112122112122122112222121111211122211212222222211211212212112211111111111111", "positions_angstrom": [[6.694, 8.243, 11.475], [2.47, 1.325, 14.567], [6.376, 2.532, 9.683], [8.991, 2.382, 6.135], [5.299, 9.043, 7.034], [9.316, 6.219, 5.049], [7.065, 6.104, 13.158], [0.553, 7.177, 12.393], [4.609, 7.704, 7.617], [9.68, 1.663, 11.024], [7.687, 2.231, 13.337], [3.05, 1.594, 10.495], [9.418, 9.768, 7.397], [1.424, 8.391, 11.604], [6.946, 5.652, 9.456], [10.392, 3.149, 10.824], [4.331, 5.088, 9.328], [3.86, 3.095, 7.923], [1.38, 1.75, 6.494], [6.755, 5.609, 5.042], [1.859, 9.906, 9.542], [4.864, 7.586, 9.218], [10.026, 8.776, 5.048], [5.055, 3.831, 5.783], [5.248, 6.024, 11.366], [7.696, 1.809, 14.925], [8.08, 2.36, 7.489], [6.792, 4.884, 14.269], [0.396, 4.642, 10.28], [0.662, 5.664, 11.539], [10.437, 7.407, 7.247], [9.002, 1.672, 12.534], [5.292, 5.45, 5.715], [2.692, 6.386, 6.066], [2.613, 0.822, 9.197], [8.342, 5.941, 8.675], [6.317, 1.518, 12.834], [9.662, 5.355, 9.444], [0.071, 2.704, 6.408], [8.96, 0.892, 5.431], [1.816, 4.392, 9.472], [0.755, 9.482, 10.601], [8.684, 1.281, 9.818], [6.069, 7.074, 12.342], [9.948, 10.167, 5.899], [8.339, 5.241, 7.234], [8.464, 3.611, 5.216], [7.387, 1.682, 8.832], [1.177, 6.833, 13.831], [3.675, 1.499, 13.465], [3.455, 1.622, 15.923], [4.161, 2.634, 6.401], [5.199, 0.071, 7.549], [8.218, 5.172, 5.615], [0.951, 0.298, 5.896], [2.693, 2.35, 5.729], [10.4, 7.28, 5.616], [2.547, 5.174, 7.159], [3.906, 0.121, 8.528], [10.091, 8.694, 9.751], [8.208, 7.57, 8.516], [5.4, 6.366, 7.082], [3.919, 6.022, 5.032], [6.625, 0.3, 8.257], [1.715, 1.569, 8.058], [0.162, 0.362, 11.234], [4.995, 1.237, 6.423], [9.597, 8.398, 8.247], [3.162, 4.442, 8.487], [3.12, 7.67, 6.96], [1.366, 6.71, 5.215], [5.451, 6.156, 9.781], [5.711, 4.514, 17.076], [2.452, 9.891, 22.588], [2.453, 6.393, 22.592], [0.616, 4.683, 16.745], [4.43, 4.669, 18.511], [2.45, 2.89, 22.588], [10.188, 1.017, 18.442], [0.611, 6.344, 18.819], [4.837, 1.088, 18.415], [3.12, 4.708, 16.796], [3.526, 2.749, 18.4], [5.962, 6.393, 18.91], [7.827, 4.712, 15.595], [4.857, 4.643, 20.578], [3.407, 6.598, 18.509], [10.106, 4.649, 20.577], [3.603, 8.142, 22.164], [9.154, 10.028, 17.639], [0.834, 9.866, 19.017], [10.11, 8.141, 20.579], [0.866, 8.171, 16.821], [3.599, 1.141, 22.161], [7.378, 1.144, 20.775], [1.972, 6.435, 17.112], [1.017, 9.891, 21.058], [6.268, 6.393, 21.063], [4.77, 8.337, 18.521], [10.046, 8.311, 18.307], [10.103, 1.148, 20.576], [2.132, 4.643, 20.774], [10.143, 9.895, 22.526], [10.141, 2.896, 22.528], [8.714, 7.252, 17.321], [10.145, 6.393, 22.534], [4.845, 7.717, 13.2], [5.314, 9.997, 14.71], [4.951, 8.064, 15.159], [9.995, 4.526, 18.438], [7.382, 4.644, 20.772], [1.752, 10.388, 14.506], [0.831, 2.976, 18.877], [3.675, 9.932, 18.012], [4.853, 1.142, 20.578], [7.704, 6.392, 22.591], [4.894, 9.894, 22.536], [1.492, 2.637, 14.802], [7.242, 3.11, 17.105], [8.849, 1.143, 22.16], [6.002, 9.933, 19.014], [4.894, 6.39, 22.532], [8.853, 8.142, 22.162], [2.137, 8.142, 20.772], [3.599, 4.64, 22.162], [7.701, 2.895, 22.589], [7.384, 8.141, 20.774], [6.264, 2.894, 21.062], [7.703, 9.892, 22.589], [2.008, 2.899, 16.948], [5.928, 1.546, 16.768], [6.265, 9.892, 21.063], [9.048, 2.561, 17.738], [0.969, 1.134, 16.971], [1.014, 2.893, 21.059], [8.084, 4.798, 18.15], [8.851, 4.643, 22.162], [2.128, 1.142, 20.772], [5.347, 1.453, 14.778], [1.016, 6.394, 21.062], [6.162, 2.808, 18.946], [7.034, 6.264, 17.091], [4.859, 8.148, 20.581], [4.891, 2.892, 22.53], [4.55, 4.815, 15.564], [5.533, 3.786, 14.355], [4.658, 9.999, 11.688], [3.222, 7.55, 15.873], [10.293, 4.573, 14.133], [8.472, 8.212, 11.143], [1.937, 9.929, 17.331], [5.928, 6.224, 15.246], [9.725, 10.263, 15.009], [5.946, 8.096, 16.932], [4.75, 3.246, 11.489], [9.57, 7.725, 12.475], [7.778, 3.837, 13.212], [1.848, 8.369, 14.764]]}, "run_times": ["melt and quench of 2 cells with the learned potential PET-MAD, 64 runs (158 atoms): 1,966 to 4,964 s each on 4 vCPUs (AMD EPYC, Intel Xeon).", "r²SCAN relaxation, 126 runs (158 atoms): 101 to 1,729 s each on 16 vCPUs (AMD EPYC, Intel Xeon).", "HSE06 single point, 4 runs (158 atoms): 410 to 620 s each on 16 vCPUs (AMD EPYC)."]}